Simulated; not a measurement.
{"formula": "TaSi2", "space_group": "P6_222", "property": "dilute substitutional solute", "of": {"solute": "B", "on_the_site_of": "Si"}, "method": {"name": "r²SCAN supercell, relaxed in a fixed cell and corrected for its strain", "program": "dft", "known_error": "In pure non-magnetic metals, plain r²SCAN missed 22 measured heats of solution by 0.13 eV on average and up to 0.5, 32 changes of volume by 0.6 Å³ and up to 3.8, with transition metals' the worst, and 18 bindings with a vacancy by 0.07 eV and up to 0.2, and all three heats at saturation were 0.3 to 0.7 eV too high; no compound was checked."}, "notes": ["One atom of B took the place of one of Si in a supercell of 72 atoms that repeats every 9.6 Å, and the atoms were relaxed in the fixed cell.", "No site between the atoms was calculated, and B usually prefers one in a metal. Each relaxation kept its starting symmetry, so a lower form with less would have been missed. Zero-point motion and the entropy of vibrations are left out.", "The values leave out spin–orbit coupling."], "structure": {"cell": {"a": 4.78, "c": 6.555}, "sites": [["Ta", "3c", 0.5, 0, 0], ["Si", "6i", 0.1583, 0.3166, 0]], "relaxed_in": "r²SCAN", "starting_structure": "a calculated one from the Materials Project"}, "values": {"replaces": "Si", "heat_of_solution_from_its_element_eV": 1.2, "chemical_potential_of_the_replaced_atom_for_that_heat_from_its_element_eV": -0.22, "heat_of_solution_at_saturation_eV": 1.85, "change_of_volume_Å3_per_solute_atom": -5.6, "strongest_binding_with_a_neighbouring_vacancy_that_is_not_rare_at_that_chemical_potential_eV": 0.14, "that_vacancy_is_of": "Si"}, "ground_state": {"method": "r²SCAN", "program": "dft", "energy_above_hull_meV_per_atom": 0, "magnetic_order": "none"}, "notes_on_the_results": {"notes": ["Its heat of solution on Si is 1.20 eV, counted from α-rhombohedral B (space group R-3m). That is for the growth of the host that favours the solute most, with a chemical potential, counted from the element at 0 K, of −0.22 eV for Si, in equilibrium with solid Ta₅Si₃ from the Materials Project. At saturation the heat on Si is 1.85 eV, with chemical potentials, counted from the elements at 0 K, of −0.46 eV for B and −0.03 eV for Si, in equilibrium with solid Ta₅B₁₂ from our own calculations and solid Ta₃B₄ from the Materials Project. That heat depends on how stable solid Ta₅B₁₂ really is, for which only a predicted structure was used. The higher that is, the less dissolves there. The other elements' sites weren't calculated, and may be cheaper.", "Relaxing moves the nearest atoms: 5 Si by 0.07 Å inwards on average; 5 Ta by 0.04 Å inwards on average. By the cell's stress and the host's bulk modulus, each atom of B would shrink the crystal by 5.6 Å³, or 39% of a mean atom's volume. For the fixed cell's strain, 0.01 eV has been taken off its energy there. No moment was put on the solute.", "Its binding energy with a vacancy of Si at 2.83 Å is 0.14 eV, so they attract. There the B, which is on Si, moves 1.42 Å towards the empty site, which is 50% of the way. With other neighbours it is −0.01 eV for Ta at 2.73 Å, −0.12 eV for Ta at 2.83 Å, −0.17 eV for Si at 2.62 Å and −0.18 eV for Si at 2.55 Å, and no more for the rest. Each is counted from the solute and the vacancy in cells of their own, with every cell corrected for its strain. A lone vacancy takes 1.79 eV on Si and 2.57 eV on Ta, in the growth for which the heat of solution is given. A kind that takes over 0.3 eV more than the cheapest is rare, and its binding doesn't count."]}, "run_times": {"this_property": ["Choice of a supercell: 3 s on 16 vCPUs (AMD EPYC).", "r²SCAN single point, 3 runs (9 atoms, 1,440 k-points): 17 to 19 s each on 4 vCPUs (AMD EPYC), summing to 53 s.", "r²SCAN single point, 18 runs: from 62 s (71 atoms, 18 k-points, spin-polarised) to 5.8 min (71 atoms, 180 k-points) on 16 vCPUs (AMD EPYC), summing to 49 min.", "r²SCAN relaxation in a fixed cell, 18 runs (18 k-points): from 38 s (72 atoms, 4 steps) to 3.0 min (71 atoms, 10 steps) on 16 vCPUs (AMD EPYC), summing to 20 min.", "Together these used 18 vCPU-hours.", "Its runs, timed or not, include those on the perfect crystal, but not any shared ones behind its elements' energies and its competing phases."]}}